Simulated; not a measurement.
{"formula": "Zr2Pt9In", "space_group": "P4/mmm", "property": "relaxed structure and formation energy", "method": {"name": "r²SCAN", "program": "our DFT code", "known_error": "On alloys and other crystals with few anions or none in our tests, it missed measured formation enthalpies by 0.05 eV per atom and volumes by 1.5% on average. Its competing phases and elements may have used any of our builds. Put on one zero, their energies agreed within 0.13 meV per atom in nine of ten, but about one magnetic run in fifty ended in another state."}, "notes": ["A learned potential took the relaxation's first steps, and DFT finished it. No distortion of lower symmetry was looked for, except any that an order of spins or orbitals brings, so the crystal may be unstable against one.", "The values with spin–orbit coupling rest on a further run, with no atom moved. All the others leave it out. In our tests on six compounds, our DFT code and VASP differed by 0.01 eV per atom on average in the coupling's effect on the formation energy.", "The hull is built from a list of measured and predicted phases of these elements, in the same method. Most of those were relaxed by a learned potential and then loosely by DFT, which in a few left the potential's cell as it was.", "In our tests the cohesive energies of 22 transition metals missed by 0.4 eV per atom on average, and a compound carries its elements' errors in proportion.", "The states at the Fermi level are averaged over about 0.1 eV.", "A label such as Pt1 counts that element's sites, in the structure's order.", "The formation energy is relative to ω-Zr (lower in r²SCAN than its usual form), fcc Pt and tetragonal In.", "Our list of phases has no other structure of this formula, so none was compared."], "structure": {"cell": {"a": 4.02, "c": 12.051}, "sites": [["Zr", "2g", 0, 0, 0.3311], ["Pt", "1c", 0.5, 0.5, 0], ["Pt", "2e", 0, 0.5, 0.5], ["Pt", "2h", 0.5, 0.5, 0.3342], ["Pt", "4i", 0, 0.5, 0.1699], ["In", "1a", 0, 0, 0]], "relaxed_in": "r²SCAN", "before_relaxation": {"source": "a calculated one from the Alexandria database", "space_group": "P4/mmm", "cell": {"a": 4.049, "c": 12.164}, "sites": [["Zr", "2g", 0, 0, 0.3307], ["Pt", "1c", 0.5, 0.5, 0], ["Pt", "2e", 0, 0.5, 0.5], ["Pt", "2h", 0.5, 0.5, 0.334], ["Pt", "4i", 0, 0.5, 0.1699], ["In", "1a", 0, 0, 0]]}}, "values": {"formation_energy_eV_per_atom": -0.92, "energy_above_hull_meV_per_atom": 0, "cohesive_energy_eV_per_atom": 6.33, "band_gap_eV": 0.0, "states_at_fermi_level_per_eV_per_atom": 0.34, "unenhanced_sommerfeld_coefficient_mJ_per_K2_per_mol_of_atoms": 0.81, "density_g_per_cm3": 17.5, "volume_Å3_per_atom": 16.23, "magnetic_order": "none", "formation_energy_with_spin_orbit_eV_per_atom": -0.885, "band_gap_with_spin_orbit_eV": 0.0, "states_at_fermi_level_with_spin_orbit_per_eV_per_atom": 0.36, "dimensions_of_bonding": 3, "is_polar": false, "nearest_neighbours_Å": {"Zr–Pt": 2.8, "Pt–Pt": 2.82, "Pt–In": 2.84}, "neighbours": {"Zr": "12 Pt (4 at 2.80, 4 at 2.84 and 4 at 2.86 Å) [cuboctahedron]", "Pt1": "4 In at 2.84 Å and 8 Pt at 2.87 Å [cuboctahedron]", "Pt2": "8 Pt (4 at 2.83 and 4 at 2.84 Å) and 4 Zr at 2.86 Å [cuboctahedron]", "Pt3": "8 Pt (4 at 2.82 and 4 at 2.83 Å) and 4 Zr at 2.84 Å [cuboctahedron]", "Pt4": "2 Zr at 2.80 Å, 8 Pt (2 at 2.82, 4 at 2.84 and 2 at 2.87 Å) and 2 In at 2.87 Å [cuboctahedron]", "In": "12 Pt (4 at 2.84 and 8 at 2.87 Å) [cuboctahedron]"}, "shortest_distances_of_other_pairs_Å": {"Zr–In": 3.99}, "lowest_mixture_of_other_formulas": [{"formula": "ZrPt6In", "space_group": "P4/mmm", "share_of_atoms": 0.667, "formation_energy_eV_per_atom": -0.814, "structure_is_from": "Alexandria"}, {"formula": "ZrPt3", "space_group": "P6_3/mmc", "share_of_atoms": 0.333, "formation_energy_eV_per_atom": -1.119, "structure_is_from": "the Materials Project"}], "energy_above_that_mixture_meV_per_atom": -5}, "notes_on_the_results": {"notes": ["The relaxed crystal is itself among the listed phases, one from Alexandria.", "No lower state came from starting with parallel spins."]}, "run_times": {"relaxation_and_ground_state": ["The learned potential PET-MAD, first guess at the structure, which DFT may not use (12 atoms): 12 s on 4 vCPUs (AMD EPYC).", "Our DFT code, r²SCAN single point, 5 runs (12 atoms): from 9 s (144 k-points, light settings) to 20 s (432 k-points) on 4 vCPUs (AMD EPYC), summing to 79 s.", "Our DFT code, r²SCAN relaxation (12 atoms, 243 k-points, 5 steps): 12 s on 16 vCPUs (AMD EPYC).", "Our DFT code, r²SCAN single point with band energies (12 atoms, 256 k-points, bands at 115 k-points): 13 s on 16 vCPUs (AMD EPYC).", "Our DFT code, r²SCAN single point with density of states (12 atoms, 147 k-points, 1,176-point k-mesh for the density of states): 10 s on 16 vCPUs (AMD EPYC).", "Our DFT code, r²SCAN+SOC single point with density of states (12 atoms, 147 k-points, 1,176-point k-mesh for the density of states): 34 s on 16 vCPUs (AMD EPYC).", "Together these used 24 vCPU-minutes."]}}